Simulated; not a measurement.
{"what": "Modifying a surface, as before an etch: O replaced by S, on bare amorphous Al₂O₃", "coverage": "16 exchanges in the cell, which is 14.4 per nm²", "series": "The coverage changes, through 1, 3, 6, 8, 11 and 16 in the cell.", "method": "Plane-wave PAW DFT in our DFT code, with a smooth cutoff centred on 570 eV, a Γ-centred 2×2 mesh, a dipole correction, and Gaussian smearing of 0.02 eV, extrapolated to zero. Slabs and gases were relaxed in r²SCAN+rVV10. RPBE, rev-vdW-DF2 and HSE06 are single points on the r²SCAN+rVV10 structures and lattice, and of those only rev-vdW-DF2 has dispersion. The cell keeps the untreated lattice, so a modified layer can be strained. Energies have no zero-point, thermal or spin–orbit terms, and none is a barrier. Each slab's energy had a search for lower electronic states, spin-polarised ones included (a lighter one in HSE06). Each gas is the lowest of a few shapes, in each functional's own lowest spin, which needn't be the measured ground state.", "starting_surface": "Al₃₆H₆O₅₇, over 110.9 Å². The slab was cut from a glass that the learned potential PET-MAD-S 1.6 quenched from the melt, and that r²SCAN+rVV10 relaxed to zero stress. Its lower part is held, and carries three split water molecules. That potential placed the water, and annealed the slab, and r²SCAN+rVV10 then chose among several forms. This is one patch of 1.1 nm² of one glass, whose sites differ from each other and from other patches'.", "search": "Basin hopping with short anneals, on the learned potentials PET-MAD-XS and PET-MAD-S (1.6), which have no spin, tried 15,265 structures, with the added atoms on the surface, in its bonds and beneath it. From the lowest, 200 more were tried on another learned potential. The lowest structures at a neighbouring coverage (after a further search) were also tried here, first on a learned potential. The surface's own atoms could move, but none was added or lost beyond the exchange, which fixes only the net composition. A structure didn't count if a molecule had come off, if two like added atoms had bonded, if one lay among the held atoms, or if it stood over 6 Å above the starting top. DFT calculated 18 of them and relaxed 8, with PET-MAD-S choosing the optimiser's steps. The lowest in this cell needn't be the real surface's form, nor one that it can reach.", "known_errors": "This surface's values haven't been checked against measurements. On elemental metals, r²SCAN+rVV10 overbound 14 measured adatoms by a mean 12% of their bonds (0.41 eV), and RPBE erred by 5%. Against nine measured enthalpies of reactions among main-group gases, the bare electronic energies were off by a mean 2% (0.16 eV) in r²SCAN+rVV10, 8% in RPBE, 5% in rev-vdW-DF2 and 2% in HSE06. Against four of tungsten's fluorides, which also lack spin–orbit coupling, r²SCAN+rVV10 overbound by a mean 7% (0.9 eV). Removal energies haven't been checked against measurements, and aren't etch rates. They can jump by several eV between coverages, with how well the hole heals. Of about 1,600 whose remaining atoms another calculation also reached, a fifth were over 10% lower with the rest in its lowest known form. RPBE's removal energies can be far below the others'. In one test each on Si, TiN and HfO₂, relaxing the slabs in RPBE at its own volume raised them by 1, 5 and 19% (up to 0.65 eV), which closed under a fifth of that difference. A second search, twice as hard and from another seed, ended over 0.05 eV a cell above or below the first in 3 of 78 plain overlayers, and in 33 of 76 rebuilt layers. Those 33 differed by a median 3% of the mean reaction energy (0.04 eV), and four by over 10%. On the same structures and one k-point, VASP differed from our DFT code by a mean 0.7% in both 173 reaction energies (0.01 eV) and 100 removal energies (0.03 eV). Lower structures can still have been missed. A rebuilt layer's shift of levels depends on the structure that its search ended in, which all the methods share. In 76 such layers a second search moved it by a mean 22% (0.24 eV) in r²SCAN+rVV10, and by up to 2 eV, with a change of sign. It moved 78 plain overlayers' shifts by a mean 4%, and seven of those by 0.05 to 0.5 eV.", "doubts": ["Some of these results are doubtful; see the notes after them."], "lowest_structure_in_r²SCAN+rVV10": "Back bonds broken in the cell, besides those of the atoms that were exchanged: 5. Added atoms that lie beneath a neighbour: 9. Atoms other than H, N, O, S and halogens that lie over 1.2 Å from the starting places that they best match: 10 Al (up to 3.9 Å; 5 lifted by over 1.5 Å, and at most 2.5). With so many moved, another matching of the atoms could give far fewer broken and new bonds. New bonds among the surface's own atoms: 7 Al–O.", "reaction_energies_eV (negative is downhill)": [{"reaction": "O(surface) + H₂S(g) → S(surface) + H₂O(g)", "mean_from_the_starting_surface": {"r²SCAN+rVV10": 0.82, "RPBE": 0.72, "rev-vdW-DF2": 0.75, "HSE06": 0.74}, "methods_on_its_sign": "they agree", "mean_from_11_to_16_in_the_cell": {"r²SCAN+rVV10": 1.02, "RPBE": 1.03, "rev-vdW-DF2": 0.98, "HSE06": 0.92}}, {"reaction": "O(surface) + 1/2 S₂(g) → S(surface) + 1/2 O₂(g)", "mean_from_the_starting_surface": {"r²SCAN+rVV10": 2.48, "RPBE": 2.31, "rev-vdW-DF2": 2.41, "HSE06": 2.41}, "methods_on_its_sign": "they agree"}], "the_modified_layer": {"about": "All in r²SCAN+rVV10, as means over each group. For the surface's own atoms, two numbers are the values before and after the modification. Bonds are judged by distance. A back bond joins two of the starting surface's atoms, other than H and terminal groups, and counts as broken once it's 25% longer or another atom has gone into it. ICOHP (more negative for a stronger covalent bond, and not a bond energy) and the bond order ICOBI come from our DFT code's own, still provisional projection, and compare only between bonds of the same elements. Bader's charges are left out where their basins are in doubt. Löwdin's depend on the projection, and show only trends.", "added_atoms": [{"atoms": "8 S, bonded to 3 Al, with at least one of those over 0.6 Å above it", "height_over_those_Å": 0.11, "Bader_charge_e": -1.6, "Löwdin_charge_e": -0.34, "S–Al": {"length_Å": 2.292, "range_Å": [2.18, 2.41], "ICOHP_eV": -5.12, "ICOBI": 0.66}}, {"atoms": "4 S, bonded to 3 Al", "height_over_those_Å": 0.84, "Bader_charge_e": -1.59, "Löwdin_charge_e": -0.34, "S–Al": {"length_Å": 2.308, "range_Å": [2.18, 2.46], "ICOHP_eV": -4.94, "ICOBI": 0.65}}, {"atoms": "3 S, bonded to 2 Al", "height_over_those_Å": 0.81, "Bader_charge_e": -1.53, "Löwdin_charge_e": -0.41, "S–Al": {"length_Å": 2.179, "range_Å": [2.14, 2.2], "ICOHP_eV": -6.36, "ICOBI": 0.93}}, {"atoms": "1 S, bonded to 2 Al, with at least one of those over 0.6 Å above it", "height_over_those_Å": -0.95, "Bader_charge_e": -1.56, "Löwdin_charge_e": -0.39, "S–Al": {"length_Å": 2.252, "range_Å": [2.17, 2.34], "ICOHP_eV": -5.8, "ICOBI": 0.72}}], "lowest_and_highest_added_atom_over_the_starting_top_Å": [-3.1, 2.36], "mean_distance_to_the_nearest_like_added_atom_Å": {"S": 3.36}, "the_surface's_atoms": [{"atoms": "5 Al, bonded to 1 S of the added atoms", "rise_Å": 0.01, "Bader_charge_e": [2.59, 2.55], "change_of_Löwdin_charge_e": -0.14, "back_bonds_an_atom": {"before": 4.6, "kept": 3.4, "lost_in_the_exchange": 1.2, "new": {"O": 0.2}}, "kept_back_bonds": {"to": "O", "length_Å": [1.835, 1.847], "ICOHP_eV": [-5.58, -5.32], "ICOBI": [0.499, 0.494]}}, {"atoms": "5 Al, bonded to 2 S of the added atoms", "rise_Å": -0.31, "Bader_charge_e": [2.58, 2.5], "change_of_Löwdin_charge_e": -0.38, "back_bonds_an_atom": {"before": 4.0, "kept": 1.4, "broken": 0.2, "lost_in_the_exchange": 2.4, "new": {"O": 1.0}}, "kept_back_bonds": {"to": "O", "length_Å": [1.782, 1.797], "ICOHP_eV": [-5.97, -5.53], "ICOBI": [0.557, 0.518]}}, {"atoms": "2 Al, bonded to 3 S of the added atoms", "rise_Å": 0.67, "Bader_charge_e": [2.58, 2.45], "change_of_Löwdin_charge_e": -0.51, "back_bonds_an_atom": {"before": 4.5, "kept": 1.5, "broken": 0.5, "lost_in_the_exchange": 2.5}, "kept_back_bonds": {"to": "O", "length_Å": [1.858, 1.872], "ICOHP_eV": [-5.14, -4.63], "ICOBI": [0.479, 0.442]}}, {"atoms": "1 lifted Al, bonded to 3 S of the added atoms", "rise_Å": 2.31, "Bader_charge_e": [2.58, 2.42], "change_of_Löwdin_charge_e": -0.55, "back_bonds_an_atom": {"before": 4.0, "kept": 1.0, "lost_in_the_exchange": 3.0}, "kept_back_bonds": {"to": "O", "length_Å": [1.864, 1.824], "ICOHP_eV": [-5.29, -4.94], "ICOBI": [0.506, 0.481]}}, {"atoms": "1 Al, bonded to 4 S of the added atoms", "rise_Å": 1.25, "Bader_charge_e": [2.54, 2.37], "change_of_Löwdin_charge_e": -0.76, "back_bonds_an_atom": {"before": 3.0, "kept": 0.0, "lost_in_the_exchange": 3.0}}, {"atoms": "4 lifted Al, bonded to 4 S of the added atoms", "rise_Å": 2.11, "Bader_charge_e": [2.57, 2.38], "change_of_Löwdin_charge_e": -0.66, "back_bonds_an_atom": {"before": 4.2, "kept": 0.0, "broken": 0.8, "lost_in_the_exchange": 3.5, "new": {"O": 0.2}}}], "broken_back_bonds_in_the_cell": 5}, "levels_eV": {"about": "The edges are the highest filled and lowest empty levels on the mesh, from the vacuum over the top face. The whole slab's are often states of its untreated back, so the upper half's take only levels with a third or more of their weight above about the starting slab's middle, and can jump by 1 eV or more as a level crosses that share. They are a thin slab's, which may be surface states, and aren't the bulk's ionisation energy or electron affinity.", "edges": {"r²SCAN+rVV10": {"before": {"whole_slab": [-7.21, -2.87], "upper_half": [-7.21, -2.87]}, "after": {"whole_slab": [-6.77, -3.85], "upper_half": [-6.77, -3.85]}}, "HSE06": {"before": {"whole_slab": [-8.04, -2.64], "upper_half": [-8.04, -2.64]}, "after": {"whole_slab": [-7.22, -3.66], "upper_half": [-7.22, -3.66]}}}, "rise_of_the_vacuum_level_over_the_held_atoms'_potential": {"r²SCAN+rVV10": 1.15, "RPBE": 1.14, "rev-vdW-DF2": 1.04, "HSE06": 1.15}}, "other_structures": {"others_that_r²SCAN+rVV10_relaxed_to_within_0.01_to_0.2_eV_a_cell": 1, "some_with_other_sites_or_bonds (which needn't be the next lowest)": [{"r²SCAN+rVV10_energy_above_this_one_eV_a_cell": 0.39, "added_atoms": "6 S bonded to 2 Al; 5 S bonded to 3 Al, with at least one of those over 0.6 Å above it; 4 S bonded to 3 Al; 1 S bonded to 4 Al, with at least one of those over 0.6 Å above it. Broken bonds of the surface's own: 5. New ones: 6."}]}, "structure": {"about": "Relaxed in r²SCAN+rVV10, in Cartesian Å, and without its 36 deepest atoms.", "cell": [[10.363, 0.0, 0.0], [-0.074, 10.699, 0.0], [0.0, 0.0, 30.0]], "added": ["S 1.73 5.85 14.45", "S 5.35 5.38 14.04", "S 8.08 10.22 14.02", "S 7.96 3.39 13.35", "S 8.55 6.88 13.21", "S 3.42 3.16 12.31", "S 0.94 8.72 12.26", "S 10.21 1.55 11.84", "S 6.02 1.35 11.67", "S 5.54 8.06 11.29", "S 0.44 5.18 11.08", "S 8.48 9.61 10.35", "S 8.41 3.56 9.46", "S 2.06 2.52 9.12", "S 5.05 3.43 9.06", "S 2.88 8.34 8.99"], "others": ["Al 3.31 5.29 13.07", "Al 0.50 6.65 12.84", "Al 8.06 1.21 12.70", "Al 9.15 8.98 12.56", "Al 6.51 6.36 12.42", "Al 5.73 3.65 12.34", "Al 9.34 3.60 11.58", "O 3.37 5.83 11.32", "O 6.37 5.00 11.26", "Al 2.57 4.37 10.45", "Al 4.02 6.77 9.98", "Al 0.34 1.32 9.69", "Al 7.07 8.07 9.65", "Al 5.48 1.34 9.52", "Al 6.69 5.07 9.49", "O 1.03 10.44 9.47", "O 7.85 6.52 9.33", "Al 10.24 9.17 8.97", "O 2.78 5.54 8.91", "O 5.30 6.09 8.80", "O -0.05 7.46 8.66", "O 4.45 0.16 8.62", "Al 2.60 10.55 8.61", "O 6.84 0.72 8.52", "O 9.70 1.24 8.22", "Al 1.47 6.69 8.10", "O 6.28 8.49 8.10", "Al 8.08 1.85 8.04", "Al 9.05 6.23 7.93", "O 0.25 5.24 7.84", "Al 5.82 10.16 7.68", "Al 4.01 4.95 7.60", "O 9.97 9.60 7.25", "Al 5.88 6.84 7.18", "O 7.27 5.50 7.12", "O 1.94 10.63 6.96", "Al 0.95 4.02 6.78", "Al 0.23 0.58 6.74", "O 4.10 6.63 6.67", "O 2.73 4.05 6.62", "O 7.60 2.53 6.50", "O 9.01 7.10 6.36", "O 1.59 7.61 6.33", "O 0.80 2.33 6.24", "O 5.13 4.17 6.17", "Al 10.31 8.27 6.16", "Al 6.88 4.15 6.11"]}, "notes_on_the_results": {"doubts": ["An added atom is bonded to a held one, so the slab is thin for this layer."]}, "run_times": ["r²SCAN+rVV10 relaxation of the starting surface in our DFT code, with other functionals' single points (99 atoms): 1,185 s on 16 vCPUs (Intel Xeon).", "r²SCAN+rVV10 relaxations of a gas in our DFT code, with other functionals' single points, 4 runs (2 to 3 atoms): 143 to 800 s each on 8 vCPUs (AMD EPYC).", "relaxations with the treatment undone, on the learned potential PET-MAD-S (1.6): 106 s on 16 vCPUs (Intel Xeon Platinum 8488C).", "HSE06 single points in our DFT code, from r²SCAN+rVV10's states (99 atoms): 407 s on 32 vCPUs (Intel Xeon).", "basin hopping on the learned potentials PET-MAD-XS and PET-MAD-S (1.6), 4 runs (99 atoms): 2,534 to 5,435 s each on 16 vCPUs (AMD EPYC, Intel Xeon).", "random changes to structures, with no calculation: 5 s on 4 vCPUs (Intel Xeon).", "relaxations with a learned potential, and not DFT, 3 runs (99 atoms): 2 to 7 s each on one shared H100.", "r²SCAN+rVV10 relaxations of a coverage's candidates in our DFT code, with other functionals' single points (99 atoms): 2,086 s on 16 vCPUs (Intel Xeon).", "HSE06 single points in our DFT code, from r²SCAN+rVV10's states (99 atoms): 35 s on one H100."]}